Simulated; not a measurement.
{"formula": "Ta2TeS3", "space_group": "Imm2", "property": "electric field gradients and quadrupole couplings", "method": {"name": "r²SCAN+rVV10", "program": "dft", "known_error": "In our tests on 74 crystals, 83 quadrupole couplings of various elements lay typically 10% from the measured ones, and within 25% four times in five, though small ones can be far off."}, "notes": ["The gradients are for atoms at rest. Vzz is the tensor's principal value of largest size. A coupling is the size of eQVzz/h, for the isotope's tabulated quadrupole moment Q (Stone, IAEA, INDC(NDS)-0833, 2021). A site's number counts its element's sites in the structure's order.", "Spin–orbit coupling is left out, which can move the gradients at and beside Ta and Te. In our tests it moved some heavy elements' by next to nothing, and Bi's in Bi₂Se₃ by over half."], "caution": "Some of these results are doubtful; see the notes after them.", "structure": {"cell": {"a": 3.366, "b": 26.246, "c": 5.881}, "sites": [["Ta", "2a", 0, 0, 0], ["Ta", "2b", 0, 0.5, 0.0178], ["Ta", "4d", 0, 0.2506, 0.0116], ["Te", "4d", 0, 0.3267, 0.6814], ["S", "4d", 0, 0.0574, 0.3396], ["S", "4d", 0, 0.1944, 0.678], ["S", "4d", 0, 0.4405, 0.3426]], "relaxed_in": "r²SCAN+rVV10", "starting_structure": "a calculated one, made by putting other elements into a structure from the Materials Project or the Crystallography Open Database and relaxing it with the learned potential PET-OMat"}, "values": {"sites": {"Ta1": {"Vzz_1e21_V_per_m2": -16.2, "asymmetry": 0.6, "isotope": "181Ta", "quadrupole_coupling_size_MHz": 1243, "highest_NQR_line_MHz": 256}, "Ta2": {"Vzz_1e21_V_per_m2": -10.7, "asymmetry": 0.92, "isotope": "181Ta", "quadrupole_coupling_size_MHz": 817, "highest_NQR_line_MHz": 159}, "Ta3": {"Vzz_1e21_V_per_m2": -16.2, "asymmetry": 0.19, "isotope": "181Ta", "quadrupole_coupling_size_MHz": 1243, "highest_NQR_line_MHz": 265}, "Te": {"Vzz_1e21_V_per_m2": 28.1, "asymmetry": 0.23}, "S1": {"Vzz_1e21_V_per_m2": -4.55, "asymmetry": 0.05, "Vzz_axis": "along b", "isotope": "33S", "quadrupole_coupling_size_MHz": 7.63, "highest_NQR_line_MHz": 3.82}, "S2": {"Vzz_1e21_V_per_m2": -2.92, "asymmetry": 0.6, "Vzz_axis": "at 57° to its shortest bond (to Ta)", "isotope": "33S", "quadrupole_coupling_size_MHz": 4.9, "highest_NQR_line_MHz": 2.59}, "S3": {"Vzz_1e21_V_per_m2": -2.98, "asymmetry": 0.23, "Vzz_axis": "along b", "isotope": "33S", "quadrupole_coupling_size_MHz": 5.0, "highest_NQR_line_MHz": 2.52}}}, "ground_state": {"method": "r²SCAN+rVV10", "program": "dft", "energy_above_hull_meV_per_atom": 66, "magnetic_order": "none"}, "notes_on_the_results": {"notes": ["By Löwdin's projections, S1's p orbital along the axis of Vzz holds 1.59 electrons, and the two across it 1.46 each on average; S2's p orbital along the axis of Vzz holds 1.55 electrons, and the two across it 1.45 each on average; S3's p orbital along the axis of Vzz holds 1.56 electrons, and the two across it 1.46 each on average. These counts move charge from anions to cations, so they compare only between sites with like neighbours, and to about 0.03 electron. In our tests an imbalance of under 0.2 electron followed the gradient poorly.", "At Ta1, Ta2, Ta3 and Te, a coarser mesh of k-points may change the gradient by up to a quarter, or by 0.04 × 10²¹ V/m² where it is small.", "Where the asymmetry is near 1, Vzz's sign and axis say little."]}, "run_times": {"this_property": ["r²SCAN+rVV10 single point with electric field gradients, 2 runs (12 atoms): 17 s (405 k-points) and 26 s (720 k-points) on 16 vCPUs (AMD EPYC).", "r²SCAN+rVV10 single point (12 atoms, 405 k-points, spin-polarised): 85 s on 16 vCPUs (AMD EPYC).", "Together these used 34 vCPU-minutes."]}}